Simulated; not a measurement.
{"title": "Selective deposition: a molecule's loss from a full layer of nPrCOOH [butanoic acid] on methylated amorphous SiO₂ (a model of SiOCH), with 2.8 Si–CH₃ and 1.4 OH per nm², by H₂ [hydrogen]", "notation": "A star marks what is bound to the surface. Where an atom or a bond is called the face's, it may be the layer's.", "scope": "Only a few sorts of loss were searched, and “the by-product” is whatever leaves the layer. No other isomer of what leaves was searched.", "series": [{"series": "Selective deposition: a molecule's loss from a layer of nPrCOOH [butanoic acid] on each surface, by H₂ [hydrogen]", "what_changes": "the surface"}, {"series": "Selective deposition: a molecule's loss from a layer of each inhibitor on methylated amorphous SiO₂ (a model of SiOCH), with 2.8 Si–CH₃ and 1.4 OH per nm², by H₂ [hydrogen]", "what_changes": "the inhibitor"}, {"series": "Selective deposition: a molecule's loss from a layer of nPrCOOH [butanoic acid] on methylated amorphous SiO₂ (a model of SiOCH), with 2.8 Si–CH₃ and 1.4 OH per nm², by each co-reactant", "what_changes": "the co-reactant"}], "method": {"slab": "The slab was cut from a glass that the learned potential PET-MAD-S 1.6 quenched from the melt, and that r²SCAN+rVV10 relaxed to zero stress. Its lower part is held, and the cut bonds there are capped with H or OH. That potential chose which silanols to condense, and CH₃ then took the place of four of the six OH that were left. One OH lies in the open, and the other is sheltered, on a Si that also bears a CH₃. r²SCAN+rVV10 relaxed that, and found none of a learned potential's annealed forms lower. It carries a layer of C₄H₇O₂ from nPrCOOH, held by O–Si bonds, in place of some of the face's OH (nPrCOOH + OH* → C₄H₇O₂* + H₂O), with 1 in the cell, or 0.7 per nm². Learned potentials proposed that packing, and it's full by our own criterion. For each sort of loss up to three molecules were tried, from the half that the potential finds better held (or the nearest pairs, for a disulfide), and the easiest is given. A weaker one may go sooner, and the last ones later. For this record DFT relaxed all but the 34 held atoms of the slab's 120 (Si₂₉C₈H₂₆O₅₇), in a periodic cell of 12.05 by 12.04 Å at 91° (1.45 nm²) that is 27.5 Å high.", "dft": "Plane-wave PAW DFT, with a cutoff of 540 eV (around which the plane waves fade out), the Γ point alone, Gaussian smearing of 0.01 eV and a dipole correction. Each gas is one molecule in a box, at the same cutoff. Structures were converged on r²SCAN+rVV10's own forces, to 0.03 eV/Å unless a doubt says otherwise, by our optimiser, in which a learned potential only chooses the next point. Each energy is then a single point with a search for lower electronic states, magnetic ones included. The values in HSE06-D3(BJ), optB88-vdW, rev-vdW-DF2 and ωB97M-V are such single points on r²SCAN+rVV10's structures, and not those methods' own minima or saddles.", "search_for_poses": "The bound state is the lowest unreacted one that the searches for reactions met, so only places near the reacting sites were tried.", "search_for_reactions": "The sorts of reaction were chosen by rule, from the molecule's groups and the face's sites. Each was searched with the potential PET-MAD (PET-MAD-S 1.6, learned from r²SCAN without spin), with D3(BJ) added, from many docked starts at a few sites of each kind, by climbing from half-made bonds and by driving them. DFT followed the likeliest paths of the likeliest sorts, going by their tops and by how firmly their products are held. A product is its own path's, and a lower one may lie at another site. A saddle has a negative curvature in DFT, and was followed down on both sides. No barrier was searched for between the gas, the bound state and a path's own start. A lower path, or another reaction altogether, may exist.", "warnings": "The optimiser's points go through the program's interface for dynamics, which can warn of a trajectory's energy whenever the search jumps to an unrelated structure. A real change of electronic state at a given structure shows against its single point, and is then listed as a doubt.", "states": "All of these are r²SCAN+rVV10's, unless a key names another method. An atom's number is its place in the cell, and a bonded neighbour is any atom within about 1.3 times the sum of the covalent radii, which at a saddle can be a mere contact. Energies count from the surface before the step, with any arriving gas far away. An imaginary wavenumber is from DFT's curvature along a direction that the optimiser's model gave, so its size is a lower limit. A slab's gap and edges are those of the whole thin slab at its k-points, surface states and underside included, so they aren't the material's own. Where a molecule has no bound empty level, its LUMO is a state of its box. The dipole is the whole cell's, and is positive where its positive end is on top. Lists of vibrations hold the other atoms still, and so can give a smaller imaginary one. Positions are those of the molecule and the atoms that hold it, with the vacuum along +z."}, "known_errors": ["This method's transition states missed our check against measurements: r²SCAN+rVV10 put 18 of 19, mostly of small molecules on silicon and metals, lower against the gas than experiments do, and was off by 0.38 eV on average (76% of their mean size, or 3.7 decades in a rate at 250 °C), and rev-vdW-DF2 by 0.30 eV (59%). A second check judged r²SCAN+rVV10's mean errors by pass marks that we fixed beforehand. Its measurements are mostly of small molecules, and its desorptions mostly of weakly bound ones, near 200 K. The 55 free-energy barriers to desorption from metals were 22% off, mostly too high, which passes, but is no better than guessing one value for all (rev-vdW-DF2 was 30% off, mostly too low, and misses). Without Au and Ag r²SCAN+rVV10's error is 32%, which would miss. The 31 on bare oxides and graphite were 18% off, which passes (rev-vdW-DF2 was 29% off, and misses). The 20 prefactors of desorption were 1.5 decades off, mostly too high, which only just passes, but is no better than guessing one value for all. The 16 free-energy barriers to a first reaction on metals were 26% off, mostly too low, which misses (rev-vdW-DF2 was 26% off, mostly too low, and misses). The 14 free-energy barriers to a layer's decomposition on metals were 51% off, mostly too high, which misses, and is no better than guessing one value for all (rev-vdW-DF2 was 50% off, and misses). The worst was four times too high, in a perfect layer that left its fragments no free site, and 3 more layers gave no value. The 10 chances that a precursor reacts at a collision were 4.2 decades off, too high in 8, which misses, and is no better than guessing one value for all (rev-vdW-DF2 was 4.0 decades off, too high in 8, and misses). About half of those references are our estimates from the dose that saturates a face, whereas the calculation is for its best site. The 12 chances that H₂ or CH₄ reacts at a collision with a metal were 1.6 decades off, too high in 12, which passes (rev-vdW-DF2 was 1.0 decades off, too high in 10, and passes). The 43 full layers' densities were 27% off, which misses. On metals the outcome was right for 42 of 43 molecules that react on heating, and 18 of 27 that leave whole, which misses. Another 5 of its slowest cases hadn't ended. No rate was checked for a precursor of Mo, Ru or Hf, on a native oxide, or for any precursor on a layer.", "Outside the rates, energies are electronic ones, extrapolated to no smearing, with no zero-point, thermal or entropy terms and no spin–orbit coupling. They hold for this slab and coverage, and the slab's size wasn't varied for this case.", "The layer is one small, perfect patch, and its neighbours' rearranging adds noise to every energy. A molecule beside a gap, a step or an earlier loss may go much sooner. One that has made further bonds to the face or to its neighbours, which this layer leaves out, may go much later.", "These are calculated steps on ideal slabs, and no forecast of whether or where a film grows, even where the methods agree. A rule that we built on such steps called 22 of 50 published cases of selective deposition rightly (44%), where always saying “no selectivity” gets 25.", "The SiOCH slab may not be in its lowest form. "], "doubts": ["This is one patch of 1.5 nm² of one glass, whose sites differ from each other and from other patches'. It has strained small rings, and hollows about 5 Å deep. Its methyls are all on top, where a real low-k film also has them inside, and often pores."], "binding": {"value": {"quantity": "adsorption energy, which is negative where it binds. With its sign turned it's the barrier to desorption, if none lies in the way of adsorption", "eV": {"r²SCAN+rVV10": -0.09, "HSE06-D3(BJ)": -0.12, "optB88-vdW": -0.16, "rev-vdW-DF2": -0.11, "ωB97M-V": -0.11}, "agreement": "The slab's 5 methods with dispersion agree on the sign, and span 0.07 eV, about a value near zero."}, "held_by": "no bond or hydrogen bond, going by distances", "shortest_distances_Å": {"its H to the face's O": 2.59}, "states": {"the surface alone": {"bonded_neighbours_Å": {"O56": "Si62 1.64, Si41 1.64", "O63": "Si48 1.62, Si74 1.66"}, "bader_charges_e": {"O56": -1.68, "O63": -1.68}, "gap_eV": {"r²SCAN+rVV10": 5.76, "HSE06-D3(BJ)": 6.85}, "band_edges_from_the_vacuum_eV": {"r²SCAN+rVV10": {"highest_filled": -6.83, "lowest_empty": -1.07}, "HSE06-D3(BJ)": {"highest_filled": -7.72, "lowest_empty": -0.87}}, "dipole_e_Å": 0.13}, "the free molecule": {"bonded_neighbours_Å": {"H121": "H122 0.74", "H122": "H121 0.74"}, "bader_charges_e": {"H121": 0.0, "H122": 0.0}, "homo_lumo_gap_eV": {"r²SCAN+rVV10": 10.91, "HSE06-D3(BJ)": 11.49}}, "the bound molecule": {"bonded_neighbours_Å": {"O56": "Si62 1.64, Si41 1.64", "O63": "Si48 1.62, Si74 1.66", "H121": "H122 0.74", "H122": "H121 0.74"}, "bader_charges_e": {"O56": -1.68, "O63": -1.68, "H121": 0.0, "H122": 0.0, "sum over the atoms from the gas": 0.0}, "gap_eV": {"r²SCAN+rVV10": 5.8, "HSE06-D3(BJ)": 6.89}, "dipole_e_Å": 0.12}}, "vibrations": {"method": "r²SCAN+rVV10, harmonic, with imaginary wavenumbers written as negative", "moving_atoms": "H2", "zero_point_energy_less_the_reactants_eV": 0.04, "wavenumbers_per_cm": [4388, 240, 230, 118, 96, -36]}, "positions_Å": "Si41 13.35 3.31 11.67; Si48 19.63 2.41 12.03; O56 13.73 4.57 12.65; Si62 13.20 6.12 12.75; O63 19.11 2.76 13.53; Si74 19.40 1.88 14.91; H121 16.91 4.12 13.62; H122 16.27 4.49 13.71"}, "reactions": [{"sort": "the group's replacement by the co-reactant", "equation": "C₄H₇O₂* + H₂ → nPrCOOH + H*", "reacting_bonds": {"where_the_path's_search_began": "at a Si atom bonded to four O, for the first molecule that was tried", "bonds_to_form": ["H122–O113", "H121–Si71"], "bonds_to_break": ["H121–H122", "O112–Si71"]}, "outcome": "One saddle was found on the path.", "values": [{"quantity": "barrier, from the bound molecule to the highest saddle", "eV": {"r²SCAN+rVV10": 1.5, "HSE06-D3(BJ)": 1.47, "optB88-vdW": 1.59, "rev-vdW-DF2": 1.48, "ωB97M-V": 1.7}, "agreement": "The slab's 5 methods with dispersion span 0.23 eV, or 15% of r²SCAN+rVV10's value."}, {"quantity": "energy of the highest saddle, from the reactants apart", "eV": {"r²SCAN+rVV10": 1.41, "HSE06-D3(BJ)": 1.34, "optB88-vdW": 1.43, "rev-vdW-DF2": 1.37, "ωB97M-V": 1.59}, "agreement": "The slab's 5 methods with dispersion agree on the sign, and span 0.25 eV, or 18% of r²SCAN+rVV10's value."}, {"quantity": "reaction energy with all the products on the surface, from the reactants apart", "eV": {"r²SCAN+rVV10": 0.62, "HSE06-D3(BJ)": 0.47, "optB88-vdW": 0.51, "rev-vdW-DF2": 0.53, "ωB97M-V": 0.57}, "agreement": "The slab's 5 methods with dispersion agree on the sign, and span 0.15 eV, or 24% of r²SCAN+rVV10's value."}, {"quantity": "reaction energy with the by-product in the gas, from the reactants apart", "eV": {"r²SCAN+rVV10": 1.22, "HSE06-D3(BJ)": 1.11, "optB88-vdW": 1.29, "rev-vdW-DF2": 1.07, "ωB97M-V": 1.23}, "agreement": "The slab's 5 methods with dispersion agree on the sign, and span 0.22 eV, or 18% of r²SCAN+rVV10's value."}, {"quantity": "desorption energy of the by-product, which includes the surface's relaxation afterwards, with no barrier searched for", "eV": {"r²SCAN+rVV10": 0.61, "HSE06-D3(BJ)": 0.65, "optB88-vdW": 0.78, "rev-vdW-DF2": 0.54, "ωB97M-V": 0.67}, "agreement": "The slab's 5 methods with dispersion agree on the sign, and span 0.24 eV, or 39% of r²SCAN+rVV10's value."}], "states": [{"state": "the path's start", "is": "a minimum", "energy_eV": 0.02, "lengths_Å": {"H122–O113": 3.18, "H121–Si71": 3.59, "H121–H122": 0.74, "O112–Si71": 1.66}}, {"state": "the saddle", "is": "a saddle", "energy_eV": 1.41, "lengths_Å": {"H122–O113": 1.16, "H121–Si71": 1.65, "H121–H122": 1.05, "O112–Si71": 1.78}, "angles_deg": {"H121–H122–O113": 163, "H122–H121–Si71": 109, "O112–Si71–H121": 87}, "imaginary_wavenumber_per_cm": 574, "bonded_neighbours_Å": {"Si71": "O78 1.64, O65 1.66, O66 1.67, O112 1.78, H121 1.65", "O112": "C111 1.29, Si71 1.78", "O113": "H122 1.16, C111 1.26", "H121": "Si71 1.65", "H122": "O113 1.16"}, "bader_charges_e": {"Si71": 3.31, "O112": -1.37, "O113": -1.18, "H121": -0.59, "H122": 0.5}, "gap_eV": {"r²SCAN+rVV10": 4.83, "HSE06-D3(BJ)": 6.0}, "dipole_e_Å": 0.2}, {"state": "the path's end", "is": "a minimum", "energy_eV": 0.62, "lengths_Å": {"H122–O113": 0.97, "H121–Si71": 1.46, "H121–H122": 3.84, "O112–Si71": 3.23}, "bonded_neighbours_Å": {"Si71": "H121 1.46, O78 1.62, O65 1.62, O66 1.65", "O112": "C111 1.21", "O113": "H122 0.97, C111 1.35", "H121": "Si71 1.46", "H122": "O113 0.97"}, "bader_charges_e": {"Si71": 3.24, "O112": -1.25, "O113": -1.16, "H121": -0.69, "H122": 0.6}, "gap_eV": {"r²SCAN+rVV10": 5.57, "HSE06-D3(BJ)": 6.69}, "dipole_e_Å": 0.03}, {"state": "the surface after the step", "is": "a minimum", "lengths_Å": {"H121–Si71": 1.47}, "bonded_neighbours_Å": {"Si71": "H121 1.47, O78 1.62, O65 1.62, O66 1.65", "H121": "Si71 1.47"}, "bader_charges_e": {"Si71": 3.24, "H121": -0.7}, "gap_eV": {"r²SCAN+rVV10": 6.38, "HSE06-D3(BJ)": 7.42}, "band_edges_from_the_vacuum_eV": {"r²SCAN+rVV10": {"highest_filled": -7.71, "lowest_empty": -1.33}, "HSE06-D3(BJ)": {"highest_filled": -8.54, "lowest_empty": -1.13}}, "dipole_e_Å": -0.1}, {"state": "the leaving gas", "is": "a molecule of C₄H₈O₂", "lengths_Å": {"H122–O113": 0.97}, "bonded_neighbours_Å": {"O112": "C111 1.20", "O113": "H122 0.97, C111 1.36", "H122": "O113 0.97"}, "bader_charges_e": {"O112": -1.23, "O113": -1.15, "H122": 0.59}, "homo_lumo_gap_eV": {"r²SCAN+rVV10": 6.03, "HSE06-D3(BJ)": 7.21}}], "vibrations_at_its_top": {"method": "r²SCAN+rVV10, harmonic, with imaginary wavenumbers written as negative", "moving_atoms": "C4H9O3Si", "zero_point_energy_less_the_reactants_eV": 0.17, "wavenumbers_per_cm": [3109, 3093, 3078, 3045, 3042, 3015, 3012, 1867, 1776, 1571, 1504, 1495, 1488, 1484, 1427, 1408, 1390, 1380, 1332, 1281, 1250, 1224, 1132, 1121, 1064, 1049, 974, 921, 883, 856, 817, 749, 658, 606, 581, 569, 513, 379, 362, 297, 262, 256, 233, 167, 127, 109, 74, 55, 48, 36, -557]}, "positions_Å": {"the saddle": "O65 10.67 1.65 13.43; O66 10.63 -0.88 13.86; Si71 10.30 0.55 14.63; O78 8.82 1.20 14.94; C108 15.66 2.48 16.44; C109 14.26 2.09 16.03; C110 13.81 0.79 16.67; C111 12.45 0.35 16.29; O112 11.79 1.07 15.45; O113 11.96 -0.72 16.77; H114 15.96 3.41 15.96; H115 15.74 2.63 17.52; H116 16.38 1.71 16.16; H117 14.21 1.99 14.94; H118 13.55 2.88 16.29; H119 14.49 -0.04 16.41; H120 13.84 0.84 17.77; H121 9.97 -0.34 15.97; H122 10.87 -0.67 16.39", "the surface after the step": "O65 10.76 1.81 13.42; O66 10.59 -0.82 13.88; Si71 10.32 0.68 14.50; O78 8.77 1.00 14.84; H121 11.13 0.82 15.71"}}], "rates": {"about": "Rates are by transition-state theory, from each named method's energies on r²SCAN+rVV10's structures, with a value for each temperature. The spread is the range of the methods' logarithms. rev-vdW-DF2 and optB88-vdW are close kin, so their agreement shows little. Gases are ideal, with their translation, rigid rotation, symmetry number and spin. Calculated vibrations are r²SCAN+rVV10's harmonic ones, of the whole molecule and of the surface's light atoms that it engages. A small imaginary one counts as real, and any under 50 cm⁻¹ is raised to that. Every site is taken to cover 0.2 nm², to match the calculated one, to ignore its neighbours and to trap each molecule that strikes it while it's empty. Desorption follows from that by detailed balance. “At once” marks a constant over kT/h, about 10¹³ s⁻¹, where this theory fails and no spread is given. A reaction's rate is how fast an unreacted site is converted for good, if that were its only reaction. A layer's group that leaves as a molecule counts as lost only once it's in the gas. The rate includes the wait for a molecule, so it can't exceed the collisions, and methods that all reach that limit may still differ on the barrier. Tunnelling, other conformers and a weakly bound molecule's free gliding are left out, so the spread isn't the whole error. These are single steps on an ideal face, and not rates of growth.", "celsius": [150, 250, 350, 450], "gas_pressure_Pa": 10, "log10_collisions_with_a_site_per_second": [5.3, 5.2, 5.2, 5.1], "the_whole_molecule": {"vibrations": "calculated", "entropy_of_adsorption_J_per_mol_K_at_250_C_and_1_bar": -61, "desorption": {"log10_prefactor_per_second_at_250_C": 12.2, "arrhenius_activation_energy_eV_at_250_C": {"rev-vdW-DF2": 0.02, "optB88-vdW": 0.07, "HSE06-D3(BJ)": 0.03, "ωB97M-V": 0.02}, "log10_rate_constant_per_second": {"r²SCAN+rVV10": [12.2, 12.2, 12.2, 12.1], "rev-vdW-DF2": [11.9, 12.0, 12.0, 12.0], "optB88-vdW": [11.3, 11.5, 11.6, 11.7], "HSE06-D3(BJ)": [11.7, 11.8, 11.9, 11.9], "ωB97M-V": [11.9, 12.0, 12.0, 12.0], "spread": [0.9, 0.7, 0.6, 0.4]}}, "log10_share_of_sites_taken_if_it_did_not_react": {"r²SCAN+rVV10": [-6.9, -7.0, -7.0, -7.0], "rev-vdW-DF2": [-6.7, -6.8, -6.8, -6.8], "optB88-vdW": [-6.1, -6.3, -6.4, -6.5], "HSE06-D3(BJ)": [-6.5, -6.6, -6.7, -6.7], "ωB97M-V": [-6.6, -6.7, -6.8, -6.8], "spread": [0.8, 0.7, 0.6, 0.5]}}, "reactions": [{"equation": "C₄H₇O₂* + H₂ → nPrCOOH + H*", "vibrations": "calculated", "over_its_transition_state_from_the_bound_molecule": {"log10_prefactor_per_second_at_250_C": 9.5, "arrhenius_activation_energy_eV_at_250_C": {"r²SCAN+rVV10": 1.51, "rev-vdW-DF2": 1.49, "optB88-vdW": 1.6, "HSE06-D3(BJ)": 1.48, "ωB97M-V": 1.71}, "log10_rate_constant_per_second": {"r²SCAN+rVV10": [-8.5, -5.1, -2.7, -1.1], "rev-vdW-DF2": [-8.3, -4.9, -2.6, -0.9], "optB88-vdW": [-9.6, -6.0, -3.5, -1.7], "HSE06-D3(BJ)": [-8.1, -4.8, -2.5, -0.9], "ωB97M-V": [-10.9, -7.0, -4.4, -2.5], "spread": [2.8, 2.2, 1.9, 1.6]}}, "log10_reverse_rate_constant_per_second": {"r²SCAN+rVV10": [3.7, 5.2, 6.3, 7.0], "rev-vdW-DF2": [3.2, 4.8, 5.9, 6.7], "optB88-vdW": [2.1, 3.9, 5.2, 6.1], "HSE06-D3(BJ)": [2.7, 4.4, 5.6, 6.4], "ωB97M-V": [0.9, 3.0, 4.4, 5.4], "spread": [2.8, 2.2, 1.9, 1.6]}, "desorption_of_its_by_product": {"log10_prefactor_per_second_at_250_C": 16.7, "arrhenius_activation_energy_eV_at_250_C": {"r²SCAN+rVV10": 0.49, "rev-vdW-DF2": 0.43, "optB88-vdW": 0.67, "HSE06-D3(BJ)": 0.53, "ωB97M-V": 0.56}, "log10_rate_constant_per_second": {"r²SCAN+rVV10": [10.8, 11.9, 12.7, "at once"], "rev-vdW-DF2": [11.6, 12.6, "at once", "at once"], "optB88-vdW": [8.7, 10.3, 11.3, 12.0], "HSE06-D3(BJ)": [10.3, 11.5, 12.3, 12.9], "ωB97M-V": [10.0, 11.3, 12.2, 12.7], "spread": [2.9, 2.3, null, null]}}, "log10_chance_that_a_colliding_molecule_reacts_before_it_leaves": {"r²SCAN+rVV10": [-20.7, -17.2, -14.9, -13.2], "rev-vdW-DF2": [-20.2, -16.8, -14.6, -12.9], "optB88-vdW": [-21.0, -17.5, -15.1, -13.4], "HSE06-D3(BJ)": [-19.9, -16.6, -14.4, -12.8], "ωB97M-V": [-22.8, -19.0, -16.4, -14.5], "spread": [2.9, 2.4, 2.0, 1.7]}, "log10_rate_per_site_per_second": {"r²SCAN+rVV10": [-15.4, -12.0, -9.7, -8.1], "rev-vdW-DF2": [-14.9, -11.6, -9.4, -7.8], "optB88-vdW": [-15.7, -12.3, -10.0, -8.3], "HSE06-D3(BJ)": [-14.6, -11.4, -9.2, -7.6], "ωB97M-V": [-17.5, -13.8, -11.2, -9.3], "spread": [2.9, 2.4, 2.0, 1.7]}}]}, "run_times": ["r²SCAN+rVV10 relaxation, with the learned potential PET-MAD choosing the steps, 5 runs (108 to 122 atoms): 81 to 157 s each on 16 vCPUs (AMD EPYC, Intel Xeon).", "r²SCAN+rVV10 single point, with a search for lower electronic states, 8 runs (108 to 122 atoms): 49 to 168 s each on 16 vCPUs (AMD EPYC, Intel Xeon).", "r²SCAN+rVV10 relaxation of a molecule in the DFT code, with the learned potential PET-MAD choosing the steps, 2 runs (2 to 14 atoms): 13 to 41 s each on 8 vCPUs (AMD EPYC).", "r²SCAN+rVV10 single point of a molecule in the DFT code, with a search for lower electronic states, 2 runs (2 to 14 atoms): 18 to 42 s each on 8 vCPUs (AMD EPYC).", "search for the step's paths with the learned potential PET-MAD and D3(BJ) (122 atoms): 3,910 s on 32 vCPUs (AMD EPYC).", "r²SCAN+rVV10 search for saddles and their ends in the DFT code, with the learned potential PET-MAD choosing the steps (122 atoms): 1,594 s on 16 vCPUs (Intel Xeon).", "anneals by molecular dynamics, and relaxations with a learned potential, and not DFT (108 atoms): 65 s on one shared H100.", "rev-vdW-DF2 single point of a molecule in the DFT code, with a search for lower electronic states, 2 runs (2 to 14 atoms): 10 to 29 s each on 8 vCPUs (AMD EPYC).", "optB88-vdW single point of a molecule in the DFT code, with a search for lower electronic states, 2 runs (2 to 14 atoms): 10 to 35 s each on 8 vCPUs (AMD EPYC).", "HSE06-D3(BJ) single point of a molecule in the DFT code, with a search for lower electronic states, 2 runs (2 to 14 atoms): 9 to 45 s each on 8 vCPUs (AMD EPYC).", "ωB97M-V single point of a molecule in the DFT code, with a search for lower electronic states, 2 runs (2 to 14 atoms): 25 to 111 s each on 8 vCPUs (AMD EPYC).", "rev-vdW-DF2 single point, with a search for lower electronic states (120 atoms): 30 s on 16 vCPUs (AMD EPYC).", "optB88-vdW single point, with a search for lower electronic states (120 atoms): 60 s on 16 vCPUs (Intel Xeon).", "HSE06-D3(BJ) single point, with a search for lower electronic states (120 atoms): 164 s on 16 vCPUs (AMD EPYC).", "ωB97M-V single point, with a search for lower electronic states (120 atoms): 1,165 s on 16 vCPUs (Intel Xeon).", "rev-vdW-DF2 single points on 4 structures in the DFT code, with a search for lower electronic states (122 atoms): 257 s on 16 vCPUs (Intel Xeon).", "optB88-vdW single points on 4 structures in the DFT code, with a search for lower electronic states (122 atoms): 547 s on 16 vCPUs (Intel Xeon).", "HSE06-D3(BJ) single points on 4 structures in the DFT code, with a search for lower electronic states (122 atoms): 708 s on 16 vCPUs (AMD EPYC).", "ωB97M-V single points on 4 structures in the DFT code, with a search for lower electronic states (122 atoms): 6,218 s on 16 vCPUs (Intel Xeon).", "r²SCAN+rVV10 force constants by finite differences in the DFT code, 9 runs (108 to 122 atoms): 231 to 2,418 s each on 16 vCPUs (AMD EPYC, Intel Xeon).", "r²SCAN+rVV10 force constants by finite differences in the DFT code, 2 runs (2 to 14 atoms): 25 to 445 s each on 8 vCPUs (AMD EPYC)."]}